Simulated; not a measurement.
{"formula": "BeS", "space_group": "R3m", "property": "point defect", "of": {"defect": "interstitial Li"}, "method": {"name": "r²SCAN supercell at one k-point, searched from several starting structures in PBEsol, corrected for its size, and set against HSE06's band edges", "program": "VASP 6.6.1, with our DFT code for the band edges and the permittivity, and pydefect 0.10.1 for the correction", "known_error": "This sort of defect wasn't checked systematically, but donors' levels deeper than 0.1 eV were 0.4 eV from measured ones on average, and anion vacancies' 0.6 eV; formation energies were 0.5 eV off for Schottky and Frenkel pairs, nearly all in halides, and a like calculation of neutral oxygen vacancies was 0.8 eV off."}, "notes": ["Charges from +1 to −1 were calculated, in a supercell of 640 atoms whose images lie 13.8 Å apart. There, at one mean-value k-point, away from Γ, VASP relaxed eight defect structures with PBEsol, and then, with r²SCAN, the best at each charge that the defect held. A relaxation stops, often at its first step in the second functional, once it is predicted to gain under 4 meV more in the first or 8 meV in the second, and that gain is counted. One that runs out of steps may have up to 50 meV left. The size correction (after Kumagai and Oba) uses a static permittivity of 7.1.", "Only its likeliest places were calculated, so a lower one may have been missed. Only the nearest neighbours are listed, so longer bonds may be left out. HSE06 often makes so wide a gap too narrow, by a few tenths of an eV or, in the widest, by over 2 eV, so levels may lie further from one edge or both than is given, and one just inside the true gap may be missed. The edges' error also passes into the formation energies of charged states, and of those with a shallow or localised carrier.", "The remaining notes are on the crystal's structure and ground state.", "The gap in r²SCAN is typically 20 to 30% too narrow, by our tests."], "caution": "Some of these results are doubtful; see the notes after them.", "structure": {"cell": {"a": 3.442, "c": 168.76}, "sites": [["Be", "3a", 0, 0, 0], ["Be", "3a", 0, 0, 0.0334], ["Be", "3a", 0, 0, 0.0668], ["Be", "3a", 0, 0, 0.1168], ["Be", "3a", 0, 0, 0.1668], ["Be", "3a", 0, 0, 0.2167], ["Be", "3a", 0, 0, 0.2667], ["Be", "3a", 0, 0, 0.3167], ["Be", "3a", 0, 0, 0.3834], ["Be", "3a", 0, 0, 0.4335], ["Be", "3a", 0, 0, 0.4834], ["Be", "3a", 0, 0, 0.5334], ["Be", "3a", 0, 0, 0.5834], ["Be", "3a", 0, 0, 0.6334], ["Be", "3a", 0, 0, 0.6834], ["Be", "3a", 0, 0, 0.7501], ["Be", "3a", 0, 0, 0.8001], ["Be", "3a", 0, 0, 0.8501], ["Be", "3a", 0, 0, 0.9001], ["Be", "3a", 0, 0, 0.95], ["S", "3a", 0, 0, 0.0125], ["S", "3a", 0, 0, 0.0459], ["S", "3a", 0, 0, 0.0793], ["S", "3a", 0, 0, 0.1293], ["S", "3a", 0, 0, 0.1793], ["S", "3a", 0, 0, 0.2292], ["S", "3a", 0, 0, 0.2792], ["S", "3a", 0, 0, 0.3292], ["S", "3a", 0, 0, 0.396], ["S", "3a", 0, 0, 0.446], ["S", "3a", 0, 0, 0.4959], ["S", "3a", 0, 0, 0.5459], ["S", "3a", 0, 0, 0.5959], ["S", "3a", 0, 0, 0.6458], ["S", "3a", 0, 0, 0.6959], ["S", "3a", 0, 0, 0.7626], ["S", "3a", 0, 0, 0.8126], ["S", "3a", 0, 0, 0.8626], ["S", "3a", 0, 0, 0.9126], ["S", "3a", 0, 0, 0.9625]], "relaxed_in": "r²SCAN", "starting_structure": "a guess, made by putting other elements into another crystal's structure, and relaxing or resizing it with learned potentials"}, "values": {"host_band_gap_eV": 4.1, "stable_charges": [1, 0], "transition_levels": [{"charges": "+1/0", "above_valence_band_eV": 3.95, "below_conduction_band_eV": 0.15, "kind": "shallow donor"}], "formation_energy_with_fermi_level_at_valence_band_top_eV": {"+1": -1.21, "0": 2.75}, "formation_energy_with_fermi_level_in_mid_gap_eV": 0.85, "growth_for_these_energies": {"favours_the_defect": "most", "chemical_potentials_from_elements_at_0_K_eV": {"Li": -1.04}, "in_equilibrium_with": ["elemental Be", "solid Li₂S from the Materials Project"]}}, "ground_state": {"method": "r²SCAN", "program": "our DFT code", "energy_above_hull_meV_per_atom": 0, "magnetic_order": "none"}, "notes_on_the_results": {"notes": ["Aligned by the mean electrostatic potential, HSE06's valence-band top lies 0.45 eV below r²SCAN's, and its conduction-band bottom 0.04 eV above r²SCAN's, whose gap is 3.61 eV with the supercell's settings. Unless it is said below, a deep level stays put while those edges move, so its depth changes by that edge's shift.", "The level (+1/0) is shallow: no deeper state of its electron was found by a search that began in PBEsol, and a hydrogen-like model with a calculated band mass of 0.56 free-electron masses binds it by roughly 0.15 eV.", "At a charge of +1, it has 6 Be at 2.32 to 2.82 Å and 6 S at 2.34 to 2.56 Å.", "From its element at 0 K, whatever else that would form, it costs 1.05 eV less.", "With the Fermi level less than 1.21 eV above the valence-band top its energy is below zero, so it would form until it had pushed the Fermi level back.", "Another form of this crystal is 1 meV per atom lower, so this one may be unstable to a distortion that this supercell can't hold."]}, "run_times": {"this_property": ["Our DFT code, r²SCAN single point (40 atoms, 49 k-points): 8 s on 16 vCPUs (Intel Xeon).", "Our DFT code, HSE06 single point with band energies (40 atoms, 49 k-points, bands at 1 k-point): 2.0 min on 32 vCPUs (Intel Xeon).", "Our DFT code, r²SCAN single point with band energies (40 atoms, 100 k-points, bands at 4 k-points): 27 s on 16 vCPUs (Intel Xeon).", "Our DFT code, r²SCAN DFPT Γ-point phonons, permittivity and Born charges with their ground state (40 atoms, 49 k-points, 240-point k-mesh for the field's response in a reduced basis): 77 min on 16 vCPUs (Intel Xeon).", "pydefect, finite-size charge corrections, 8 runs: 11 to 17 s each on 4 vCPUs, summing to 1.8 min.", "Its runs, timed or not, include those on the perfect crystal, and any on an element, but not those behind its hull of competing phases."]}}